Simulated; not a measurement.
{"formula": "Ca3Ni4In4", "space_group": "I-43m", "property": "surface energy and work function", "of": {"face": "(1 0 0)", "terminations": ["2 Ni, with 2 In at 0.68 Å beneath it as cut", "3 Ca, with 2 Ni at 0.88 Å beneath it as cut"]}, "method": {"name": "r²SCAN on a slab", "program": "dft", "known_error": "In our r²SCAN tests, work functions were 0.2 eV too low on average and up to 0.7 (37 faces of 16 crystals), and five elements' mean surface energies within 21% of measurement; compounds' are untested."}, "notes": ["The slab has no spin, so any moment that Ni would take up at the face is left out.", "The surface stress is rough: in our test on one face of a metal, it went from 0.8 to 1.9 N/m with the mesh and the thickness.", "The slab's two sides differ, so its energy and stress are their means, and any pair of numbers is in the order of the terminations.", "The slab is bare and stoichiometric. A learned potential (PET-OMat) chose its cut and starting positions, from which r²SCAN relaxed it, with its middle held. A reconstruction may have been missed, and no other thickness was tried."], "values": {"mean_surface_energy_J_per_m2": 1.19, "work_function_eV": [4.13, 2.85], "mean_tensile_surface_stress_averaged_over_directions_N_per_m": 0.2, "outer_atoms_move_out_from_slab_middle_A": [{"Ni": -0.57}, {"Ca": {"least": -0.22, "greatest": -0.1}}]}, "structure": {"cell": {"a": 7.738}, "sites": [["Ca", "6b", 0, 0.5, 0.5], ["Ni", "8c", 0.1134, 0.1134, 0.1134], ["In", "8c", 0.2983, 0.2983, 0.2983]], "relaxed_in": "r²SCAN", "starting_structure": "a calculated one from the Alexandria database", "slab": {"atoms": 33, "thickness_A": 11.6, "surface_cell": {"a": 7.74, "b": 7.74, "gamma": 90.0}}}, "ground_state": {"method": "r²SCAN", "program": "dft", "energy_above_hull_meV_per_atom": 15, "magnetic_order": "none"}, "notes_on_the_results": {"notes": ["The cut breaks 20.0 Ca–In (3.19 to 3.62 Å), 10.0 Ca–Ni (3.24 Å), 6.7 Ni–In (2.62 Å), 6.7 Ni–Ni (2.48 Å) and 3.3 Ca–Ca (3.87 Å) bonds per nm², for the two new faces together.", "Another cut of this face gives 1.18 J/m²."]}, "run_times": {"this_property": ["The learned potential PET-OMat, first guess at the structure, which DFT may not use (11 atoms): 7 s on 4 vCPUs (AMD EPYC).", "The learned potential PET-OMat, screening and relaxations of candidate slabs, 3 runs (at most 112 atoms): from 62 s (1 face) to 3.1 min (8 faces) on 16 vCPUs, summing to 6.1 min.", "r²SCAN relaxation in a fixed cell, 6 runs (cell with vacuum): from 30 s (22 atoms, 36 k-points, 4 steps) to 3.3 min (44 atoms, 24 k-points, 4 steps) on 16 vCPUs, summing to 10 min.", "r²SCAN single point, 7 runs: from 30 s (33 atoms, 49 k-points, cell with vacuum) to 4.7 min (44 atoms, 45 k-points, cell with vacuum) on 16 vCPUs (Intel Xeon), summing to 17 min.", "r²SCAN single point, 2 runs (11 atoms): 2.8 min (833 k-points) and 3.8 min (972 k-points) on 4 vCPUs (Intel Xeon).", "Together these used 9.3 vCPU-hours.", "These runs were for 6 cuts of its faces together."]}}